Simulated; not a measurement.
{"formula": "TiRh2Ir", "space_group": "P4/mmm", "property": "plasma frequency and Fermi velocity", "method": {"name": "r²SCAN", "program": "The DFT code and BoltzTraP2 26.3.1", "known_error": "In our tests on 28 metals, its plasma frequencies missed the measured ones by 13% in the median and were mostly too high, most of all in the magnets Fe and FeSn, at 1.7 and 2.6 times the measured."}, "notes": ["BoltzTraP2 interpolated the bands from 322 irreducible k-points. The sums over the Fermi surface are at 300 K, without spin–orbit coupling. The plasma frequency is Drude's, unscreened. All electrons are taken to have one mean free path λ, which isn't calculated. Correlations that make electrons heavier are left out."], "values": {"plasma_frequency_eV": 6.15, "rms_fermi_velocity_1e5_m_per_s": 5.44, "resistivity_times_mean_free_path_1e-16_ohm_m2": 7.51, "lowest_plasma_frequency_eV": 5.91, "highest_plasma_frequency_eV": 6.6, "resistivity_times_mean_free_path_along_best_axis_1e-16_ohm_m2": 6.65, "resistivity_times_mean_free_path_along_worst_axis_1e-16_ohm_m2": 8.04}, "structure": {"cell": {"a": 3.823, "c": 3.845}, "sites": [["Ti", "1a", 0, 0, 0], ["Rh", "2e", 0, 0.5, 0.5], ["Ir", "1c", 0.5, 0.5, 0]], "relaxed_in": "r²SCAN", "starting_structure": "a calculated one from the Open Quantum Materials Database"}, "ground_state": {"method": "r²SCAN", "program": "dft", "energy_above_hull_meV_per_atom": 0, "magnetic_order": "none"}, "notes_on_the_results": {"notes": ["The plasma frequency is 5.91 eV in the ab plane and 6.60 along c, with a root mean square of 6.15. On their own k-mesh, these sums have 0.69 states per eV and atom at the Fermi level.", "The resistivity times λ is 8.04 × 10⁻¹⁶ Ω m² in the ab plane and 6.65 along c, with a harmonic mean of 7.51."]}, "run_times": {"this_property": ["r²SCAN single point with band energies, 3 runs (4 atoms, 700 k-points): from 9 s (bands at 135 k-points) to 12 s (bands at 320 k-points) on 4 vCPUs (AMD EPYC), summing to 31 s.", "BoltzTraP2, band interpolation and Boltzmann transport, 2 runs (4 atoms, 7 bands): 11 s (135 irreducible k-points) and 11 s (322 irreducible k-points) on 4 vCPUs (AMD EPYC).", "Together these used 3.5 vCPU-minutes."]}}